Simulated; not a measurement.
{"formula": "HfSn(BO3)2", "space_group": "R-3", "property": "electronic permittivity and Born charges", "method": {"name": "HSE06 perturbation theory, with the ions held, on the structure from r²SCAN", "program": "dft", "known_error": "In our tests of HSE06 on 19 crystals without moments, the electronic permittivity was typically 2% from the measured one, and at worst 35% too low."}, "notes": ["The indices and the reflectance, at normal incidence, hold well below the gap and above the vibrations, and the polarisability is by Clausius and Mossotti's relation. A single permittivity is a mean over directions, and the single index and the reflectance follow from the mean electronic permittivity. The principal indices are listed lowest first, and the birefringence is their spread.", "Tensors have x along a and y in the plane of a and b, and a Born tensor is that of the atom at its site's listed position, with a row for each direction of the field.", "The structure's stability wasn't tested in HSE06.", "The values leave out spin–orbit coupling.", "The remaining notes are on the crystal's structure and ground state.", "The gap in r²SCAN is typically 20 to 30% too narrow, by our tests."], "structure": {"cell": {"a": 5.029, "c": 16.495}, "sites": [["Hf", "3a", 0, 0, 0], ["Sn", "3b", 0, 0, 0.5], ["B", "6c", 0, 0, 0.2599], ["O", "18f", 0.0368, 0.4246, 0.4076]], "relaxed_in": "r²SCAN", "starting_structure": "a guess, made by putting other elements into a structure that a learned potential had relaxed, and scaling its cell"}, "values": {"electronic_permittivity": 3.89, "refractive_index": 1.97, "principal_refractive_indices": [1.914, 2.002, 2.002], "birefringence": 0.088, "reflectance_below_the_gap": 0.107, "electronic_polarisability_Å3_per_formula_unit": 14.1, "electronic_permittivity_tensor": [[4.01, 0, 0], [0, 4.01, 0], [0, 0, 3.66]], "born_charges_e": [{"site": "Hf", "mean": 5.5, "tensor": [[5.43, 0.11, 0], [-0.11, 5.43, 0], [0, 0, 5.66]]}, {"site": "Sn", "mean": 3.61, "tensor": [[3.5, -0.04, 0], [0.04, 3.5, 0], [0, 0, 3.83]]}, {"site": "B", "mean": 2.41, "tensor": [[3.29, -0.15, 0], [0.15, 3.29, 0], [0, 0, 0.66]]}, {"site": "O", "mean": -2.32, "tensor": [[-2.64, -0.45, -0.9], [-0.53, -2.54, 0.39], [-0.87, 0.35, -1.8]]}]}, "ground_state": {"method": "r²SCAN", "program": "dft", "energy_above_hull_meV_per_atom": 68, "magnetic_order": "none"}, "run_times": {"this_property": ["HSE06 single point (10 atoms, 25 k-points): 8 s on 16 vCPUs (Intel Xeon).", "HSE06 DFPT permittivity and Born charges with their ground state (10 atoms, 25 k-points, further k-points of its own for the field's response): 44 s on 16 vCPUs (Intel Xeon).", "Together these used 14 vCPU-minutes."]}}